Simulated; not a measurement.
{"formula": "Cu2ZnSnS4", "space_group": "I-4", "property": "relaxed structure and ground state", "method": {"name": "BEEF-vdW", "program": "VASP 6.6.1", "in_general": "The crystal is relaxed with density functional theory in VASP, a plane-wave PAW code, using BEEF-vdW, a nonlocal van der Waals functional that was trained on molecules, solids and surfaces, with spin. DFT starts from a learned potential's guess (PET-MAD or PET-OMat) where that lies near the starting structure, and from the starting structure too where the guess goes far. A few collinear magnetic orders are tried wherever a moment survives, and the relaxation keeps the starting symmetry unless such an order lowers it. All this is at 0 K, for perfectly ordered crystals, without zero-point energy, spin–orbit coupling or a Hubbard U. VASP gives the energies, forces and stresses, and our own optimiser moves the atoms and the cell, with the stress corrected for the finite cutoff."}, "structure": {"cell": {"a": 5.512, "c": 11.007}, "sites": [["Cu", "2a", 0, 0, 0], ["Cu", "2c", 0, 0.5, 0.25], ["Zn", "2b", 0, 0, 0.5], ["Sn", "2d", 0, 0.5, 0.75], ["S", "8g", 0.2427, 0.2625, 0.3789]], "relaxed_in": "BEEF-vdW", "starting_structure": "a measured one from the Crystallography Open Database", "before_relaxation": {"space_group": "I-4", "cell": {"a": 5.434, "c": 10.85}, "sites": [["Cu", "2a", 0, 0, 0], ["Cu", "2c", 0, 0.5, 0.25], ["Zn", "2b", 0, 0, 0.5], ["Sn", "2d", 0, 0.5, 0.75], ["S", "8g", 0.2434, 0.2562, 0.3782]]}}, "values": {"volume_Å3_per_atom": 20.9, "density_g_per_cm3": 4.36, "formation_energy_eV_per_atom": -0.473, "band_gap_eV": 0.12, "least_direct_gap_eV": 0.12, "magnetic_order": "none"}, "measured": ["Measured at 293 K: a = 5.434 Å and c = 10.850 Å (Choubrac et al., Inorganic Chemistry, 2012; COD 4328658). The relaxed volume is 4.4% larger. In the measured cell, the relaxed fractional coordinates put every atom within 0.04 Å of its measured place."], "notes_on_the_results": {"notes": ["Relaxed Cu₂ZnSnS₄: space group I-4, 8 atoms in the primitive cell, 20.90 Å³ per atom, 4.36 g/cm³", "Neighbours: Cu1 has 4 S at 2.35 Å [CuS₄ tetrahedron]. Cu2 has 4 S at 2.35 Å [CuS₄ tetrahedron]. Zn has 4 S at 2.38 Å [ZnS₄ tetrahedron]. Sn has 4 S at 2.47 Å [SnS₄ tetrahedron]. S has 2 Cu at 2.35 Å, 1 Zn at 2.38 Å and 1 Sn at 2.47 Å. The shortest Cu–Cu distance is 3.89 Å, Cu–Zn 3.89 Å, Cu–Sn 3.89 Å and Zn–Sn 3.89 Å.", "Formation energy: −0.473 eV per atom, from fcc Cu (space group Fm-3m), hcp Zn (space group P6_3/mmc), grey Sn (space group Fd-3m) and orthorhombic S₈ (space group Fddd).", "Magnetism: no moments survive from a start with parallel spins.", "Band gap (BEEF-vdW): 0.12 eV, direct, at Γ."]}, "run_times": {"this_calculation": ["VASP, BEEF-vdW single point, 2 runs (8 atoms): 43 s (128 k-points) and 50 s (32 k-points, spin-polarised, light settings) on 16 vCPUs.", "The learned potential PET-OMat, finite-difference Hessian to precondition DFT's relaxation (8 atoms): 8 s on 4 vCPUs (Intel Xeon).", "VASP, BEEF-vdW relaxation (8 atoms, 128 k-points, 3 steps): 3.3 min on 16 vCPUs (AMD EPYC).", "VASP, BEEF-vdW single point with band energies (8 atoms, 128 k-points, bands at 132 k-points): 2.5 min on 16 vCPUs (AMD EPYC).", "Together these used 2.0 vCPU-hours."]}}